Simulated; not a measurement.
{"series": "Responses to fields and strains: Wurtzites with 1 As on anion sites, in a cell of 48 formula units, stress-free", "what_changes": "the host", "about": "These values are gathered from the members' own records, and the series may have further members that aren't given here. A pair of members is compared in the methods that have both. The methods disagree on it if two put it in opposite orders, each by more than any stated margin, and it's otherwise too close to tell if one is within that margin. Signs are counted likewise. A percentage is null where the mean size is within the margin. Agreement between methods doesn't show that they're right.", "quantities": [{"quantity": "the wurtzite phase's static permittivity along c", "methods_and_checks": [{"for": ["AlN", "Al0.75Sc0.25N", "Al0.67Sc0.33N"], "about": "DFT, for one domain at 0 K, from structures that the learned potential PET-MAD proposed. Each functional has its own relaxations. Against measurements, the static permittivity of stress-free cells in r²SCAN+rVV10 had errors of −35 to +15% (9 values) in AlN and its alloys."}, {"for": ["GaN"], "about": "DFT, for one domain at 0 K, from structures that the learned potential PET-MAD proposed. Each functional has its own relaxations. Against measurements, the static permittivity of stress-free cells in r²SCAN+rVV10 had errors of +0 to +1% (2 values) in GaN."}], "members": [{"member": "AlN", "r²SCAN+rVV10": 9.53, "r²SCAN": 9.54, "PBEsol": 10.25, "LDA": 9.98, "HSE06": 9.53}, {"member": "GaN", "r²SCAN+rVV10": 10.83, "r²SCAN": 10.92, "PBEsol": 11.54, "LDA": 11.03, "HSE06": 10.55}, {"member": "Al0.75Sc0.25N", "r²SCAN+rVV10": 12.43, "r²SCAN": 12.47, "PBEsol": 13.37, "LDA": 13.12, "HSE06": 12.29}, {"member": "Al0.67Sc0.33N", "r²SCAN+rVV10": 13.43, "r²SCAN": 13.45, "PBEsol": 14.49, "LDA": 14.26, "HSE06": 13.25}], "agreement": {"margin": 0.05, "all methods": {"on_each_member's_sign": {"agree": 4, "disagree": 0}, "on_each_pair's_order": {"agree": 6, "disagree": 0}}, "r²SCAN against r²SCAN+rVV10": {"on_each_member's_sign": {"agree": 4, "disagree": 0}, "on_each_pair's_order": {"agree": 6, "disagree": 0}, "mean_difference": 0.04, "mean_absolute_difference_as_percent_of_the_mean_size": 0.3, "mean_absolute_difference_in_changes_between_members_as_percent_of_their_mean_size": 2.0}, "PBEsol against r²SCAN+rVV10": {"on_each_member's_sign": {"agree": 4, "disagree": 0}, "on_each_pair's_order": {"agree": 6, "disagree": 0}, "mean_difference": 0.857, "mean_absolute_difference_as_percent_of_the_mean_size": 7.4, "mean_absolute_difference_in_changes_between_members_as_percent_of_their_mean_size": 9.5}, "LDA against r²SCAN+rVV10": {"on_each_member's_sign": {"agree": 4, "disagree": 0}, "on_each_pair's_order": {"agree": 6, "disagree": 0}, "mean_difference": 0.542, "mean_absolute_difference_as_percent_of_the_mean_size": 4.7, "mean_absolute_difference_in_changes_between_members_as_percent_of_their_mean_size": 16.0}, "HSE06 against r²SCAN+rVV10": {"on_each_member's_sign": {"agree": 4, "disagree": 0}, "on_each_pair's_order": {"agree": 6, "disagree": 0}, "mean_difference": -0.15, "mean_absolute_difference_as_percent_of_the_mean_size": 1.3, "mean_absolute_difference_in_changes_between_members_as_percent_of_their_mean_size": 6.6}}}, {"quantity": "the wurtzite phase's e33, in C/m²", "methods_and_checks": [{"for": ["AlN", "Al0.75Sc0.25N", "Al0.67Sc0.33N"], "about": "DFT, for one domain at 0 K, from structures that the learned potential PET-MAD proposed. Each functional has its own relaxations. Against measurements, the constants e of stress-free cells in r²SCAN+rVV10 had errors of −13 to +24% (14 values) in AlN and its alloys."}, {"for": ["GaN"], "about": "DFT, for one domain at 0 K, from structures that the learned potential PET-MAD proposed. Each functional has its own relaxations. This quantity wasn't checked against measurements in GaN."}], "members": [{"member": "AlN", "r²SCAN+rVV10": 1.52, "r²SCAN": 1.48, "PBEsol": 1.6, "LDA": 1.66, "HSE06": 1.54}, {"member": "GaN", "r²SCAN+rVV10": 0.75, "r²SCAN": 0.69, "PBEsol": 0.71, "LDA": 0.77, "HSE06": 0.73}, {"member": "Al0.75Sc0.25N", "r²SCAN+rVV10": 2.16, "r²SCAN": 2.09, "PBEsol": 2.27, "LDA": 2.39, "HSE06": 2.17}, {"member": "Al0.67Sc0.33N", "r²SCAN+rVV10": 2.4, "r²SCAN": 2.31, "PBEsol": 2.55, "LDA": 2.68, "HSE06": 2.4}], "agreement": {"margin": 0.015, "all methods": {"on_each_member's_sign": {"agree": 4, "disagree": 0}, "on_each_pair's_order": {"agree": 6, "disagree": 0}}, "r²SCAN against r²SCAN+rVV10": {"on_each_member's_sign": {"agree": 4, "disagree": 0}, "on_each_pair's_order": {"agree": 6, "disagree": 0}, "mean_difference": -0.065, "mean_absolute_difference_as_percent_of_the_mean_size": 3.8, "mean_absolute_difference_in_changes_between_members_as_percent_of_their_mean_size": 2.9}, "PBEsol against r²SCAN+rVV10": {"on_each_member's_sign": {"agree": 4, "disagree": 0}, "on_each_pair's_order": {"agree": 6, "disagree": 0}, "mean_difference": 0.075, "mean_absolute_difference_as_percent_of_the_mean_size": 5.6, "mean_absolute_difference_in_changes_between_members_as_percent_of_their_mean_size": 10.7}, "LDA against r²SCAN+rVV10": {"on_each_member's_sign": {"agree": 4, "disagree": 0}, "on_each_pair's_order": {"agree": 6, "disagree": 0}, "mean_difference": 0.168, "mean_absolute_difference_as_percent_of_the_mean_size": 9.8, "mean_absolute_difference_in_changes_between_members_as_percent_of_their_mean_size": 15.6}, "HSE06 against r²SCAN+rVV10": {"on_each_member's_sign": {"agree": 4, "disagree": 0}, "on_each_pair's_order": {"agree": 6, "disagree": 0}, "mean_difference": 0.0025, "mean_absolute_difference_as_percent_of_the_mean_size": 0.7, "mean_absolute_difference_in_changes_between_members_as_percent_of_their_mean_size": 2.3}}}, {"quantity": "the wurtzite phase's d33 with its plane clamped, in pm/V", "methods_and_checks": [{"for": ["AlN", "Al0.75Sc0.25N", "Al0.67Sc0.33N"], "about": "DFT, for one domain at 0 K, from structures that the learned potential PET-MAD proposed. Each functional has its own relaxations. Against measurements, the constants d of stress-free cells in r²SCAN+rVV10 had errors of −22 to +28% (9 values) in AlN and its alloys."}, {"for": ["GaN"], "about": "DFT, for one domain at 0 K, from structures that the learned potential PET-MAD proposed. Each functional has its own relaxations. This quantity wasn't checked against measurements in GaN."}], "members": [{"member": "AlN", "r²SCAN+rVV10": 4.09, "r²SCAN": 3.97, "PBEsol": 4.68, "LDA": 4.64, "HSE06": 4.18}, {"member": "GaN", "r²SCAN+rVV10": 1.91, "r²SCAN": 1.77, "PBEsol": 1.91, "LDA": 1.94, "HSE06": 1.87}, {"member": "Al0.75Sc0.25N", "r²SCAN+rVV10": 8.59, "r²SCAN": 8.23, "PBEsol": 9.94, "LDA": 10.13, "HSE06": 8.66}, {"member": "Al0.67Sc0.33N", "r²SCAN+rVV10": 11.07, "r²SCAN": 10.54, "PBEsol": 13.11, "LDA": 13.52, "HSE06": 11.15}], "agreement": {"margin": 0.05, "all methods": {"on_each_member's_sign": {"agree": 4, "disagree": 0}, "on_each_pair's_order": {"agree": 6, "disagree": 0}}, "r²SCAN against r²SCAN+rVV10": {"on_each_member's_sign": {"agree": 4, "disagree": 0}, "on_each_pair's_order": {"agree": 6, "disagree": 0}, "mean_difference": -0.288, "mean_absolute_difference_as_percent_of_the_mean_size": 4.5, "mean_absolute_difference_in_changes_between_members_as_percent_of_their_mean_size": 4.5}, "PBEsol against r²SCAN+rVV10": {"on_each_member's_sign": {"agree": 4, "disagree": 0}, "on_each_pair's_order": {"agree": 6, "disagree": 0}, "mean_difference": 0.995, "mean_absolute_difference_as_percent_of_the_mean_size": 15.5, "mean_absolute_difference_in_changes_between_members_as_percent_of_their_mean_size": 21.5}, "LDA against r²SCAN+rVV10": {"on_each_member's_sign": {"agree": 4, "disagree": 0}, "on_each_pair's_order": {"agree": 6, "disagree": 0}, "mean_difference": 1.14, "mean_absolute_difference_as_percent_of_the_mean_size": 17.8, "mean_absolute_difference_in_changes_between_members_as_percent_of_their_mean_size": 25.8}, "HSE06 against r²SCAN+rVV10": {"on_each_member's_sign": {"agree": 4, "disagree": 0}, "on_each_pair's_order": {"agree": 6, "disagree": 0}, "mean_difference": 0.05, "mean_absolute_difference_as_percent_of_the_mean_size": 1.1, "mean_absolute_difference_in_changes_between_members_as_percent_of_their_mean_size": 1.3}}}, {"quantity": "the wurtzite phase's thickness coupling kt², in %", "methods_and_checks": [{"for": ["AlN", "Al0.75Sc0.25N", "Al0.67Sc0.33N"], "about": "DFT, for one domain at 0 K, from structures that the learned potential PET-MAD proposed. Each functional has its own relaxations. Against measurements, the coupling of stress-free cells in r²SCAN+rVV10 had errors of −4 to +94% (7 values) in AlN and its alloys."}, {"for": ["GaN"], "about": "DFT, for one domain at 0 K, from structures that the learned potential PET-MAD proposed. Each functional has its own relaxations. This quantity wasn't checked against measurements in GaN."}], "members": [{"member": "AlN", "r²SCAN+rVV10": 6.9, "r²SCAN": 6.5, "PBEsol": 7.6, "LDA": 8.0, "HSE06": 7.1}, {"member": "GaN", "r²SCAN+rVV10": 1.5, "r²SCAN": 1.2, "PBEsol": 1.3, "LDA": 1.5, "HSE06": 1.4}, {"member": "Al0.75Sc0.25N", "r²SCAN+rVV10": 14.4, "r²SCAN": 13.5, "PBEsol": 16.0, "LDA": 17.2, "HSE06": 14.7}, {"member": "Al0.67Sc0.33N", "r²SCAN+rVV10": 18.3, "r²SCAN": 17.0, "PBEsol": 20.6, "LDA": 22.3, "HSE06": 18.6}], "agreement": {"margin": 0.15, "all methods": {"on_each_member's_sign": {"agree": 4, "disagree": 0}, "on_each_pair's_order": {"agree": 6, "disagree": 0}}, "r²SCAN against r²SCAN+rVV10": {"on_each_member's_sign": {"agree": 4, "disagree": 0}, "on_each_pair's_order": {"agree": 6, "disagree": 0}, "mean_difference": -0.725, "mean_absolute_difference_as_percent_of_the_mean_size": 7.1, "mean_absolute_difference_in_changes_between_members_as_percent_of_their_mean_size": 6.0}, "PBEsol against r²SCAN+rVV10": {"on_each_member's_sign": {"agree": 4, "disagree": 0}, "on_each_pair's_order": {"agree": 6, "disagree": 0}, "mean_difference": 1.1, "mean_absolute_difference_as_percent_of_the_mean_size": 11.7, "mean_absolute_difference_in_changes_between_members_as_percent_of_their_mean_size": 14.5}, "LDA against r²SCAN+rVV10": {"on_each_member's_sign": {"agree": 4, "disagree": 0}, "on_each_pair's_order": {"agree": 6, "disagree": 0}, "mean_difference": 1.97, "mean_absolute_difference_as_percent_of_the_mean_size": 19.2, "mean_absolute_difference_in_changes_between_members_as_percent_of_their_mean_size": 23.7}, "HSE06 against r²SCAN+rVV10": {"on_each_member's_sign": {"agree": 4, "disagree": 0}, "on_each_pair's_order": {"agree": 6, "disagree": 0}, "mean_difference": 0.175, "mean_absolute_difference_as_percent_of_the_mean_size": 2.2, "mean_absolute_difference_in_changes_between_members_as_percent_of_their_mean_size": 2.2}}}, {"quantity": "the wurtzite phase's C33, in GPa", "methods_and_checks": [{"for": ["AlN", "Al0.75Sc0.25N", "Al0.67Sc0.33N"], "about": "DFT, for one domain at 0 K, from structures that the learned potential PET-MAD proposed. Each functional has its own relaxations. Against measurements, the stiffness of stress-free cells in r²SCAN+rVV10 had errors of −16 to +14% (19 values) in AlN and its alloys."}, {"for": ["GaN"], "about": "DFT, for one domain at 0 K, from structures that the learned potential PET-MAD proposed. Each functional has its own relaxations. Against measurements, the stiffness of stress-free cells in r²SCAN+rVV10 had errors of −2 to +5% (5 values) in GaN."}], "members": [{"member": "AlN", "r²SCAN+rVV10": 372.0, "r²SCAN": 372.0, "PBEsol": 343.0, "LDA": 359.0, "HSE06": 369.0}, {"member": "GaN", "r²SCAN+rVV10": 394.0, "r²SCAN": 389.0, "PBEsol": 372.0, "LDA": 398.0, "HSE06": 391.0}, {"member": "Al0.75Sc0.25N", "r²SCAN+rVV10": 252.0, "r²SCAN": 254.0, "PBEsol": 228.0, "LDA": 235.0, "HSE06": 250.0}, {"member": "Al0.67Sc0.33N", "r²SCAN+rVV10": 217.0, "r²SCAN": 219.0, "PBEsol": 194.0, "LDA": 199.0, "HSE06": 216.0}], "agreement": {"margin": 1.5, "all methods": {"on_each_member's_sign": {"agree": 4, "disagree": 0}, "on_each_pair's_order": {"agree": 6, "disagree": 0}}, "r²SCAN against r²SCAN+rVV10": {"on_each_member's_sign": {"agree": 4, "disagree": 0}, "on_each_pair's_order": {"agree": 6, "disagree": 0}, "mean_difference": -0.25, "mean_absolute_difference_as_percent_of_the_mean_size": 0.7, "mean_absolute_difference_in_changes_between_members_as_percent_of_their_mean_size": 3.5}, "PBEsol against r²SCAN+rVV10": {"on_each_member's_sign": {"agree": 4, "disagree": 0}, "on_each_pair's_order": {"agree": 6, "disagree": 0}, "mean_difference": -24.5, "mean_absolute_difference_as_percent_of_the_mean_size": 7.9, "mean_absolute_difference_in_changes_between_members_as_percent_of_their_mean_size": 3.4}, "LDA against r²SCAN+rVV10": {"on_each_member's_sign": {"agree": 4, "disagree": 0}, "on_each_pair's_order": {"agree": 6, "disagree": 0}, "mean_difference": -11.0, "mean_absolute_difference_as_percent_of_the_mean_size": 4.2, "mean_absolute_difference_in_changes_between_members_as_percent_of_their_mean_size": 10.8}, "HSE06 against r²SCAN+rVV10": {"on_each_member's_sign": {"agree": 4, "disagree": 0}, "on_each_pair's_order": {"agree": 6, "disagree": 0}, "mean_difference": -2.25, "mean_absolute_difference_as_percent_of_the_mean_size": 0.7, "mean_absolute_difference_in_changes_between_members_as_percent_of_their_mean_size": 1.1}}}]}